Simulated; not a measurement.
{"formula": "Bi2OSe2", "space_group": "Ibam", "property": "electronic permittivity and Born charges", "method": {"name": "HSE06 perturbation theory, with the ions held, on the structure from r²SCAN", "program": "dft", "known_error": "In our tests of HSE06 on 19 crystals without moments, the electronic permittivity was typically 2% from the measured one, and at worst 35% too low."}, "notes": ["The indices and the reflectance, at normal incidence, hold well below the gap and above the vibrations, and the polarisability is by Clausius and Mossotti's relation. A single permittivity is a mean over directions, and the single index and the reflectance follow from the mean electronic permittivity. The principal indices are listed lowest first, and the birefringence is their spread.", "Tensors have x along a and y in the plane of a and b, and a Born tensor is that of the atom at its site's listed position, with a row for each direction of the field.", "The values leave out spin–orbit coupling.", "The remaining notes are on the crystal's structure and ground state.", "Without spin–orbit coupling, the gap in r²SCAN of a compound of Pb, Bi or Po can be far wider than the real one, as it is in PbTe and Bi₂Te₃.", "With spin–orbit coupling a gap in r²SCAN is usually too narrow, so it needn't be nearer the real one than the gap without."], "caution": "Some of these results are doubtful; see the notes after them.", "values": {"electronic_permittivity": 12.7, "refractive_index": 3.56, "principal_refractive_indices": [3.171, 3.7, 3.786], "birefringence": 0.615, "reflectance_below_the_gap": 0.315, "electronic_polarisability_Å3_per_formula_unit": 23.0, "electronic_permittivity_tensor": [[10.1, 0, 0], [0, 13.7, 0], [0, 0, 14.3]], "born_charges_e": [{"site": "Bi", "mean": 5.58, "tensor": [[5.4, 1.32, 0], [-0.19, 4.52, 0], [0, 0, 6.82]]}, {"site": "O", "mean": -3.74, "tensor": [[-5.58, 0, 0], [0, -0.88, 0], [0, 0, -4.76]]}, {"site": "Se", "mean": -3.71, "tensor": [[-2.61, -0.08, 0], [-0.59, -4.08, 0], [0, 0, -4.44]]}]}, "structure": {"cell": {"a": 7.041, "b": 11.72, "c": 5.87}, "sites": [["Bi", "8j", 0.2162, 0.0893, 0], ["O", "4a", 0, 0, 0.25], ["Se", "8j", 0.1518, 0.3676, 0]], "relaxed_in": "r²SCAN", "starting_structure": "a calculated one from the Alexandria database"}, "ground_state": {"method": "r²SCAN", "program": "dft", "energy_above_hull_meV_per_atom": 102, "magnetic_order": "none"}, "notes_on_the_results": {"notes": ["Those differ slightly, which adds to the error of any difference between the runs, and can by itself fail a check.", "The field's first k-mesh was too coarse, so HSE06's response is from a finer one.", "Light that passes straight through the layers has indices of 3.171 and 3.786, which differ by 0.615.", "Where the gap without exact exchange is narrow or closed, as it is here, HSE06's electronic permittivity can be far off. In our test on PbS, as HSE06 relaxed it, it was 24% too low.", "The structure's stability wasn't tested in HSE06. In r²SCAN a vibration at Γ is imaginary, at 64i cm⁻¹.", "The remaining notes are on the crystal's structure and ground state.", "Another structure of this formula, one from the Materials Project in space group P4/nmm, lies 72 meV per atom below the crystal."]}, "run_times": {"this_property": ["HSE06 single point (10 atoms, 32 k-points): 26 s on 16 vCPUs (Intel Xeon).", "HSE06 DFPT permittivity and Born charges with their ground state (10 atoms, 32 k-points): 22 min on 16 vCPUs (Intel Xeon).", "r²SCAN DFPT permittivity and Born charges with their ground state (10 atoms, 32 k-points): 6.0 min on 4 vCPUs (Intel Xeon).", "r²SCAN DFPT permittivity and Born charges with their ground state (10 atoms, 120 k-points, 640-point k-mesh for the density and further k-points of its own for the field's response): 2.5 min on 16 vCPUs (Intel Xeon).", "HSE06 DFPT permittivity and Born charges with their ground state (10 atoms, 135 k-points, further k-points of its own for the field's response): 23 min on 32 vCPUs (Intel Xeon).", "Together these used 19 vCPU-hours."]}}